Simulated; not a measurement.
{"material": "amorphous La₀.₉Si₀.₁O₁.₅₅ on Si₃Ge", "family": "amorphous insulators on silicon, germanium and other cubic channels", "design": {"channel": "Si3Ge", "host": "La", "guest": "Si", "share": 0.1, "nitrogen": 0}, "what": "one periodic stack of amorphous La₀.₉Si₀.₁O₁.₅₅ and Si₃Ge(001), with two interfaces", "formula": "La36Ge24O78Si68", "method": "A stack is periodic, with two abrupt interfaces on Si₃Ge(001), and has no native oxide, interlayer, hydrogen or fixed charge. The insulator has just enough extra anions to take the electrons of the faces' cut bonds. The channel is an unstrained, ordered cell of eight atoms, and not a random alloy. The insulator was melted and quenched between the faces by the learned potential PET-MAD, with every mass set to 25 u, under restraints that keep the channel whole, its back bonds free of anions, the anions apart and the film unpolarised. Then r²SCAN relaxed it for up to about eight steps at one k-point, with the channel's inner planes held, and lined up the two sides by the potentials at their atoms. The insulator's edges are medians over 6 cells of the glass alone, which PET-MAD quenched and r²SCAN relaxed. They are from PBE0 with 1/ε∞ of exact exchange, in one snapshot of PET-MAD's zero-point and 300 K vibrations. The channel's edges are HSE06's at r²SCAN's lattice, with the valence edge raised as spin–orbit coupling raises r²SCAN's. The code is our DFT code, but for the channel's lattice and spin–orbit shift and the glass's ε∞, which are VASP's.", "check_against_measurements": {"summary": "This method failed its check, against internal photoemission from one group on 12 channels and photoemission from seven groups on silicon. Between channels, a change in the insulator's conduction edge over the channel's valence edge was 0.68 eV off (root mean square), where 0.5 was allowed and predicting no change gives 0.70. A change of insulator was 0.69 eV off for electrons, against 0.64, and 0.87 for holes, against 0.92. Without silica, both were about twice as far off as predicting no change. Against internal photoemission, the conduction edges of insulators other than silica lay 0.5 eV too low on silicon, on average, and 0.5 eV too high on germanium. Barriers for holes were 0.7 eV too high on average, and Al₂O₃'s and HfO₂'s on silicon 0.9 to 2.3 eV too high. Nine of the alloy channels weren't compared, SiGe among them. The channel's gap, which the barrier for electrons subtracts, is unchecked, as are the density, the permittivity and the bonds.", "properties": {}}, "caveats": ["The potential feels no long-range field, and it sets where the ions near the interface end up, and so the interface's dipole. Melting eight pairs again in r²SCAN moved their mean barriers by up to 0.7 eV, and the standard errors leave that out.", "A stack has a gap if r²SCAN gives it over 0.3 eV at its one k-point. The others are averaged in, and the mean is unsound if they are the majority.", "By our own rule, a cell is partly crystallised if its cations' strongest Bragg peak is over half a perfect crystal's. Glassy ones have 0.15 to 0.4 of it, and some lie between.", "The hybrid's gaps of these glasses can miss those of real films by about 2 eV either way. Silica's is 9.9 eV against a measured 8.9 (Afanas'ev and Stesmans, 2000)."], "against_photoemission": "This very pair wasn't compared. In the check's AlLaO₃ on Si, the insulator's conduction edge over the channel's valence edge is within 0.1 eV of one group's measured value, and the barrier for holes is 0.36 eV above what follows from that group's gap of the insulator. In the check's LaLuO₃ on Si, the insulator's conduction edge over the channel's valence edge is 0.12 eV below one group's measured value, and the barrier for holes is 0.21 eV above what follows from that group's gap of the insulator. In the check's LaScO₃ on Si, the insulator's conduction edge over the channel's valence edge is 0.18 eV below one group's measured value, and the barrier for holes is within 0.1 eV of what follows from that group's gap of the insulator. This design may miss by another amount.", "this_stack": {"electron_barrier_ev": 2.243, "hole_barrier_ev": 2.284, "r2scan_gap_at_one_k_point_ev": 1.083}, "mean_of_all_stacks": {"electron_barrier_ev": 2.328, "hole_barrier_ev": 2.198, "percent_with_a_gap": 80.0}, "partly_crystallised": false, "strongest_bragg_peak_of_the_cations": 0.289, "mean_atom_of_the_channel_faces": {"bonds_to_insulator_anions": 2.0, "bonds_to_insulator_cations": 0.0, "bonds_along_the_face": 0.0, "share_with_under_four_bonds": 0.0}, "largest_force_left_ev_angstrom": 0.185, "quench_ps": 13.8, "structure_from_learned_potential": {"lattice_angstrom": [[10.99, 0.0, 0.0], [0.0, 10.99, 0.0], [0.0, 0.0, 31.676]], "sites_fractional": [["Si", 0.9686, 0.9776, 0.4352], ["Si", 0.2758, 0.2809, 0.4369], ["Si", 0.0129, 0.514, 0.4293], ["Si", 0.2157, 0.7243, 0.4341], ["Si", 0.521, 0.0112, 0.4407], ["Si", 0.7178, 0.2245, 0.4396], ["Si", 0.468, 0.4949, 0.4324], ["Si", 0.7836, 0.7537, 0.4417], ["Ge", 0.1261, 0.3682, 0.3907], ["Si", 0.3811, 0.1266, 0.3959], ["Ge", 0.1152, 0.8737, 0.3918], ["Si", 0.3618, 0.6277, 0.3893], ["Ge", 0.6158, 0.3724, 0.3948], ["Si", 0.8645, 0.1245, 0.3941], ["Ge", 0.6263, 0.8613, 0.3986], ["Si", 0.8762, 0.6285, 0.3895], ["Si", 0.9942, 0.2439, 0.3486], ["Ge", 0.2516, 0.0028, 0.3496], ["Si", 0.9981, 0.749, 0.3456], ["Ge", 0.2467, 0.4979, 0.3451], ["Si", 0.4975, 0.2476, 0.3481], ["Ge", 0.7437, 0.9944, 0.3491], ["Si", 0.4983, 0.7497, 0.3493], ["Ge", 0.7472, 0.498, 0.3486], ["Si", 0.1236, 0.1264, 0.3036], ["Si", 0.3764, 0.3736, 0.3036], ["Si", 0.1236, 0.6264, 0.3036], ["Si", 0.3764, 0.8736, 0.3036], ["Si", 0.6236, 0.1264, 0.3036], ["Si", 0.8764, 0.3736, 0.3036], ["Si", 0.6236, 0.6264, 0.3036], ["Si", 0.8764, 0.8736, 0.3036], ["Si", 0.9986, 0.0014, 0.2612], ["Si", 0.2514, 0.2486, 0.2612], ["Si", 0.9986, 0.5014, 0.2612], ["Si", 0.2514, 0.7486, 0.2612], ["Si", 0.4986, 0.0014, 0.2612], ["Si", 0.7514, 0.2486, 0.2612], ["Si", 0.4986, 0.5014, 0.2612], ["Si", 0.7514, 0.7486, 0.2612], ["Ge", 0.1236, 0.3736, 0.2178], ["Si", 0.3764, 0.1264, 0.2178], ["Ge", 0.1236, 0.8736, 0.2178], ["Si", 0.3764, 0.6264, 0.2178], ["Ge", 0.6236, 0.3736, 0.2178], ["Si", 0.8764, 0.1264, 0.2178], ["Ge", 0.6236, 0.8736, 0.2178], ["Si", 0.8764, 0.6264, 0.2178], ["Si", 0.9986, 0.2486, 0.1735], ["Ge", 0.2514, 0.0014, 0.1735], ["Si", 0.9986, 0.7486, 0.1735], ["Ge", 0.2514, 0.5014, 0.1735], ["Si", 0.4986, 0.2486, 0.1735], ["Ge", 0.7514, 0.0014, 0.1735], ["Si", 0.4986, 0.7486, 0.1735], ["Ge", 0.7514, 0.5014, 0.1735], ["Si", 0.1236, 0.1264, 0.1301], ["Si", 0.3764, 0.3736, 0.1301], ["Si", 0.1236, 0.6264, 0.1301], ["Si", 0.3764, 0.8736, 0.1301], ["Si", 0.6236, 0.1264, 0.1301], ["Si", 0.8764, 0.3736, 0.1301], ["Si", 0.6236, 0.6264, 0.1301], ["Si", 0.8764, 0.8736, 0.1301], ["Si", 0.0036, 0.9972, 0.0869], ["Si", 0.255, 0.2465, 0.0861], ["Si", 0.0005, 0.5005, 0.0872], ["Si", 0.257, 0.7437, 0.0871], ["Si", 0.4995, 0.0015, 0.0883], ["Si", 0.7543, 0.2474, 0.0893], ["Si", 0.5001, 0.5012, 0.0857], ["Si", 0.7545, 0.7461, 0.086], ["Ge", 0.1269, 0.373, 0.0436], ["Si", 0.3861, 0.1266, 0.0423], ["Ge", 0.1281, 0.8642, 0.0437], ["Si", 0.3855, 0.631, 0.0398], ["Ge", 0.6268, 0.3657, 0.0452], ["Si", 0.8853, 0.1325, 0.0464], ["Ge", 0.6248, 0.876, 0.0453], ["Si", 0.884, 0.6253, 0.0413], ["Si", 0.9909, 0.2622, 1.0], ["Ge", 0.2774, 0.9746, 0.0015], ["Si", 0.0272, 0.7274, 0.9967], ["Ge", 0.2359, 0.516, 0.9978], ["Si", 0.5273, 0.2312, 0.9978], ["Ge", 0.742, 0.0239, 0.0051], ["Si", 0.4972, 0.7765, 0.9963], ["Ge", 0.7721, 0.4721, 0.0007], ["La", 0.4889, 0.5253, 0.9315], ["La", 0.2978, 0.3759, 0.546], ["O", 0.4622, 0.1057, 0.895], ["La", 0.8163, 0.6794, 0.6141], ["O", 0.793, 0.8883, 0.606], ["O", 0.6776, 0.3398, 0.7838], ["O", 0.5274, 0.8528, 0.6604], ["O", 0.1126, 0.304, 0.7387], ["Si", 0.4802, 0.7683, 0.6218], ["Si", 0.2849, 0.5938, 0.7547], ["O", 0.2621, 0.7838, 0.4781], ["O", 0.3707, 0.391, 0.4534], ["O", 0.9085, 0.0582, 0.6598], ["O", 0.7623, 0.2792, 0.4851], ["O", 0.7997, 0.7525, 0.6853], ["O", 0.8432, 0.5324, 0.5592], ["La", 0.0128, 0.9791, 0.9136], ["O", 0.0106, 0.5309, 0.644], ["O", 0.1327, 0.2212, 0.648], ["O", 0.4691, 0.4555, 0.8656], ["La", 0.0559, 0.0802, 0.7052], ["O", 0.811, 0.8804, 0.8778], ["O", 0.9258, 0.1735, 0.566], ["La", 0.0217, 0.6033, 0.5273], ["La", 0.4835, 0.0084, 0.778], ["O", 0.3976, 0.6952, 0.7506], ["O", 0.756, 0.329, 0.8631], ["O", 0.3621, 0.6796, 0.8923], ["O", 0.5552, 0.1036, 0.63], ["O", 0.6095, 0.1306, 0.7113], ["La", 0.278, 0.3372, 0.6888], ["O", 0.6582, 0.6234, 0.7783], ["La", 0.7313, 0.8191, 0.8117], ["O", 0.5753, 0.7239, 0.9576], ["Si", 0.5095, 0.1605, 0.6751], ["La", 0.7995, 0.5067, 0.8198], ["O", 0.6803, 0.6514, 0.8618], ["O", 0.502, 0.3095, 0.6732], ["O", 0.3715, 0.1145, 0.6859], ["O", 0.3997, 0.8424, 0.5866], ["O", 0.888, 0.2354, 0.7333], ["La", 0.7941, 0.6992, 0.9196], ["O", 0.1132, 0.618, 0.4488], ["O", 0.4738, 0.5007, 0.5465], ["O", 0.4911, 0.8589, 0.8347], ["O", 0.1893, 0.6345, 0.7168], ["La", 0.0969, 0.8739, 0.8022], ["O", 0.2802, 0.9424, 0.7681], ["La", 0.2726, 0.2253, 0.9244], ["O", 0.389, 0.1926, 0.7997], ["La", 0.1647, 0.6015, 0.8822], ["O", 0.071, 0.8616, 0.7267], ["O", 0.583, 0.6876, 0.5969], ["O", 0.6561, 0.0695, 0.8254], ["O", 0.4659, 0.3077, 0.9604], ["La", 0.6093, 0.1557, 0.5583], ["O", 0.1376, 0.8147, 0.8752], ["O", 0.8892, 0.3615, 0.9817], ["La", 0.9366, 0.3396, 0.9015], ["La", 0.5401, 0.2775, 0.8394], ["La", 0.6987, 0.3477, 0.716], ["O", 0.3933, 0.6686, 0.6464], ["O", 0.9062, 0.4681, 0.742], ["La", 0.965, 0.6725, 0.7218], ["O", 0.1247, 0.6265, 0.9788], ["O", 0.1937, 0.0686, 0.8693], ["O", 0.4605, 0.9637, 0.4842], ["O", 0.9555, 0.4559, 0.4721], ["O", 0.0523, 0.2079, 0.9575], ["O", 0.2352, 0.599, 0.5494], ["O", 0.9733, 0.7909, 0.9553], ["O", 0.6389, 0.8803, 0.7465], ["O", 0.1781, 0.0198, 0.5568], ["O", 0.6211, 0.1177, 0.4555], ["La", 0.3443, 0.9119, 0.8909], ["O", 0.4078, 0.1863, 0.5577], ["La", 0.4164, 0.6928, 0.5256], ["O", 0.3933, 0.8716, 0.9779], ["O", 0.1538, 0.3337, 0.8775], ["La", 0.2486, 0.0101, 0.4931], ["La", 0.9835, 0.246, 0.5032], ["O", 0.2741, 0.4654, 0.9462], ["La", 0.984, 0.3304, 0.6142], ["O", 0.5256, 0.5769, 0.4694], ["La", 0.8359, 0.1634, 0.8095], ["La", 0.5957, 0.6857, 0.714], ["La", 0.3151, 0.0456, 0.6105], ["La", 0.9865, 0.97, 0.5954], ["O", 0.2159, 0.2348, 0.4816], ["O", 0.7673, 0.6762, 0.4842], ["O", 0.222, 0.0176, 0.9512], ["La", 0.1838, 0.6272, 0.6218], ["O", 0.9736, 0.3361, 0.8054], ["O", 0.0235, 0.067, 0.7881], ["O", 0.8921, 0.1282, 0.8821], ["O", 0.1692, 0.9409, 0.6489], ["O", 0.2345, 0.6155, 0.8034], ["Si", 0.9766, 0.3425, 0.7534], ["La", 0.1818, 0.2115, 0.8154], ["La", 0.5249, 0.4701, 0.6186], ["O", 0.8013, 0.9741, 0.957], ["O", 0.2989, 0.432, 0.6211], ["La", 0.6933, 0.4825, 0.5133], ["O", 0.6298, 0.1323, 0.9806], ["O", 0.0331, 0.0406, 0.4757], ["La", 0.7245, 0.9578, 0.6729], ["O", 0.8769, 0.8695, 0.4522], ["O", 0.6685, 0.5182, 0.6715], ["O", 0.9395, 0.5514, 0.8836], ["O", 0.3411, 0.4615, 0.7456], ["O", 0.7137, 0.5081, 0.9506], ["La", 0.2748, 0.8434, 0.7054], ["O", 0.6493, 0.3381, 0.5744], ["La", 0.4688, 0.6474, 0.827], ["O", 0.014, 0.7398, 0.5848], ["O", 0.9204, 0.7335, 0.7912], ["O", 0.0795, 0.3857, 0.552], ["La", 0.6804, 0.0476, 0.9007]]}, "structure_after_r2scan": {"lattice_angstrom": [[10.99, 0.0, 0.0], [0.0, 10.99, 0.0], [0.0, 0.0, 31.676]], "sites_fractional": [["Si", 0.9679, 0.9797, 0.4342], ["Si", 0.2731, 0.2806, 0.4357], ["Si", 0.0089, 0.5149, 0.4287], ["Si", 0.2134, 0.7257, 0.4333], ["Si", 0.5158, 0.0152, 0.4379], ["Si", 0.7171, 0.2246, 0.4387], ["Si", 0.4675, 0.4926, 0.4308], ["Si", 0.7792, 0.7586, 0.4383], ["Ge", 0.1229, 0.3693, 0.3906], ["Si", 0.3787, 0.1294, 0.3941], ["Ge", 0.1139, 0.8751, 0.3912], ["Si", 0.3616, 0.6288, 0.3891], ["Ge", 0.6167, 0.3728, 0.3941], ["Si", 0.865, 0.127, 0.3935], ["Ge", 0.6217, 0.8646, 0.3973], ["Si", 0.8751, 0.6302, 0.3885], ["Si", 0.9944, 0.2444, 0.348], ["Ge", 0.251, 0.0025, 0.3489], ["Si", 0.9985, 0.7492, 0.345], ["Ge", 0.2463, 0.4979, 0.3451], ["Si", 0.4981, 0.2486, 0.3473], ["Ge", 0.7444, 0.9953, 0.3487], ["Si", 0.4976, 0.7493, 0.3485], ["Ge", 0.7476, 0.4983, 0.3479], ["Si", 0.1236, 0.1264, 0.3036], ["Si", 0.3764, 0.3736, 0.3036], ["Si", 0.1236, 0.6264, 0.3036], ["Si", 0.3764, 0.8736, 0.3036], ["Si", 0.6236, 0.1264, 0.3036], ["Si", 0.8764, 0.3736, 0.3036], ["Si", 0.6236, 0.6264, 0.3036], ["Si", 0.8764, 0.8736, 0.3036], ["Si", 0.9986, 0.0014, 0.2612], ["Si", 0.2514, 0.2486, 0.2612], ["Si", 0.9986, 0.5014, 0.2612], ["Si", 0.2514, 0.7486, 0.2612], ["Si", 0.4986, 0.0014, 0.2612], ["Si", 0.7514, 0.2486, 0.2612], ["Si", 0.4986, 0.5014, 0.2612], ["Si", 0.7514, 0.7486, 0.2612], ["Ge", 0.1236, 0.3736, 0.2178], ["Si", 0.3764, 0.1264, 0.2178], ["Ge", 0.1236, 0.8736, 0.2178], ["Si", 0.3764, 0.6264, 0.2178], ["Ge", 0.6236, 0.3736, 0.2178], ["Si", 0.8764, 0.1264, 0.2178], ["Ge", 0.6236, 0.8736, 0.2178], ["Si", 0.8764, 0.6264, 0.2178], ["Si", 0.9986, 0.2486, 0.1735], ["Ge", 0.2514, 0.0014, 0.1735], ["Si", 0.9986, 0.7486, 0.1735], ["Ge", 0.2514, 0.5014, 0.1735], ["Si", 0.4986, 0.2486, 0.1735], ["Ge", 0.7514, 0.0014, 0.1735], ["Si", 0.4986, 0.7486, 0.1735], ["Ge", 0.7514, 0.5014, 0.1735], ["Si", 0.1236, 0.1264, 0.1301], ["Si", 0.3764, 0.3736, 0.1301], ["Si", 0.1236, 0.6264, 0.1301], ["Si", 0.3764, 0.8736, 0.1301], ["Si", 0.6236, 0.1264, 0.1301], ["Si", 0.8764, 0.3736, 0.1301], ["Si", 0.6236, 0.6264, 0.1301], ["Si", 0.8764, 0.8736, 0.1301], ["Si", 0.0025, 0.9986, 0.0872], ["Si", 0.2533, 0.2475, 0.0862], ["Si", 1.0, 0.5001, 0.0875], ["Si", 0.254, 0.7461, 0.0868], ["Si", 0.5008, 0.0005, 0.0877], ["Si", 0.7521, 0.25, 0.0896], ["Si", 0.4992, 0.5018, 0.0858], ["Si", 0.7531, 0.7472, 0.086], ["Ge", 0.1255, 0.3742, 0.0434], ["Si", 0.3827, 0.126, 0.0427], ["Ge", 0.1223, 0.8654, 0.0431], ["Si", 0.384, 0.6321, 0.0401], ["Ge", 0.6239, 0.3671, 0.045], ["Si", 0.8852, 0.1365, 0.0474], ["Ge", 0.6281, 0.8774, 0.0434], ["Si", 0.8802, 0.6231, 0.0422], ["Si", 0.9869, 0.2665, 0.9998], ["Ge", 0.273, 0.9748, 0.0018], ["Si", 0.019, 0.726, 0.9972], ["Ge", 0.2323, 0.5199, 0.9982], ["Si", 0.5224, 0.2317, 0.9983], ["Ge", 0.7456, 0.031, 0.0048], ["Si", 0.4944, 0.7776, 0.9961], ["Ge", 0.7682, 0.4734, 0.0003], ["La", 0.4809, 0.5272, 0.9302], ["La", 0.301, 0.3694, 0.5483], ["O", 0.4596, 0.0944, 0.8976], ["La", 0.8124, 0.705, 0.6084], ["O", 0.786, 0.9152, 0.6024], ["O", 0.6882, 0.345, 0.7938], ["O", 0.5051, 0.8794, 0.6535], ["O", 0.1076, 0.3023, 0.744], ["Si", 0.4693, 0.7785, 0.6182], ["Si", 0.273, 0.6024, 0.7505], ["O", 0.2563, 0.782, 0.4782], ["O", 0.3685, 0.3905, 0.4508], ["O", 0.9022, 0.0642, 0.661], ["O", 0.7594, 0.2772, 0.485], ["O", 0.79, 0.7669, 0.6796], ["O", 0.845, 0.5516, 0.5558], ["La", 0.0136, 0.9745, 0.9121], ["O", 0.9941, 0.5552, 0.6421], ["O", 0.099, 0.2601, 0.6542], ["O", 0.4719, 0.4571, 0.8647], ["La", 0.0498, 0.0917, 0.7066], ["O", 0.802, 0.8859, 0.8773], ["O", 0.8985, 0.1812, 0.5653], ["La", 0.0287, 0.6084, 0.5267], ["La", 0.4697, 0.0135, 0.775], ["O", 0.3854, 0.7037, 0.7456], ["O", 0.7313, 0.2536, 0.879], ["O", 0.3556, 0.6747, 0.8885], ["O", 0.5717, 0.1296, 0.6346], ["O", 0.5976, 0.1472, 0.7168], ["La", 0.2665, 0.3503, 0.6904], ["O", 0.6441, 0.6057, 0.7703], ["La", 0.7141, 0.8356, 0.8118], ["O", 0.566, 0.7287, 0.9553], ["Si", 0.5092, 0.1837, 0.6778], ["La", 0.8138, 0.5343, 0.815], ["O", 0.675, 0.6579, 0.8564], ["O", 0.5008, 0.3323, 0.6776], ["O", 0.368, 0.1379, 0.6817], ["O", 0.3852, 0.8411, 0.5812], ["O", 0.877, 0.2441, 0.7352], ["La", 0.7853, 0.7002, 0.9169], ["O", 0.1111, 0.6185, 0.4469], ["O", 0.478, 0.4958, 0.5464], ["O", 0.4799, 0.8513, 0.8294], ["O", 0.1846, 0.6237, 0.7085], ["La", 0.0894, 0.8612, 0.7985], ["O", 0.2636, 0.956, 0.7617], ["La", 0.2702, 0.2188, 0.9247], ["O", 0.3798, 0.1892, 0.8023], ["La", 0.1561, 0.6025, 0.8822], ["O", 0.0633, 0.8508, 0.7224], ["O", 0.578, 0.7006, 0.5955], ["O", 0.6474, 0.0568, 0.8217], ["O", 0.4605, 0.3058, 0.9603], ["La", 0.6467, 0.1694, 0.5639], ["O", 0.1223, 0.8066, 0.8733], ["O", 0.8845, 0.364, 0.9811], ["La", 0.9323, 0.3261, 0.8989], ["La", 0.536, 0.2747, 0.8408], ["La", 0.6864, 0.3719, 0.7239], ["O", 0.3897, 0.6777, 0.6449], ["O", 0.91, 0.4739, 0.743], ["La", 0.9531, 0.6721, 0.7146], ["O", 0.1209, 0.6299, 0.9792], ["O", 0.2025, 0.0537, 0.8688], ["O", 0.452, 0.9658, 0.4802], ["O", 0.9503, 0.4592, 0.4717], ["O", 0.0483, 0.2121, 0.9575], ["O", 0.2374, 0.5946, 0.548], ["O", 0.9581, 0.785, 0.9562], ["O", 0.6305, 0.8856, 0.7425], ["O", 0.1788, 0.0551, 0.5582], ["O", 0.6205, 0.1164, 0.4519], ["La", 0.3467, 0.9059, 0.889], ["O", 0.4283, 0.1957, 0.5612], ["La", 0.4155, 0.687, 0.524], ["O", 0.3882, 0.8715, 0.9793], ["O", 0.1535, 0.3251, 0.8779], ["La", 0.2455, 0.0105, 0.4954], ["La", 0.9836, 0.2484, 0.5053], ["O", 0.2709, 0.4695, 0.947], ["La", 0.956, 0.3516, 0.615], ["O", 0.5255, 0.571, 0.4685], ["La", 0.8279, 0.158, 0.8087], ["La", 0.588, 0.6979, 0.7102], ["La", 0.3353, 0.05, 0.6093], ["La", 0.9891, 0.9872, 0.5972], ["O", 0.2162, 0.2339, 0.4807], ["O", 0.7542, 0.6838, 0.4807], ["O", 0.2165, 0.0153, 0.9518], ["La", 0.1835, 0.624, 0.621], ["O", 0.9606, 0.3393, 0.8084], ["O", 0.009, 0.0542, 0.7835], ["O", 0.9419, 0.1281, 0.8716], ["O", 0.169, 0.9697, 0.6478], ["O", 0.2101, 0.6368, 0.7964], ["Si", 0.9706, 0.3443, 0.7563], ["La", 0.1685, 0.1963, 0.8173], ["La", 0.5305, 0.4769, 0.6193], ["O", 0.8137, 0.0007, 0.9562], ["O", 0.3007, 0.4362, 0.6211], ["La", 0.6989, 0.4872, 0.5115], ["O", 0.6253, 0.1327, 0.9822], ["O", 0.0308, 0.0402, 0.4755], ["La", 0.7156, 0.9731, 0.6719], ["O", 0.8721, 0.8736, 0.4496], ["O", 0.6723, 0.5257, 0.6723], ["O", 0.9296, 0.5473, 0.8816], ["O", 0.334, 0.4694, 0.7485], ["O", 0.7061, 0.5144, 0.9514], ["La", 0.2627, 0.8493, 0.7011], ["O", 0.6769, 0.3557, 0.5795], ["La", 0.4646, 0.6381, 0.8219], ["O", 0.0153, 0.7575, 0.581], ["O", 0.9002, 0.7263, 0.7882], ["O", 0.0727, 0.389, 0.5533], ["La", 0.6735, 0.0604, 0.9019]]}, "definitions": "The barrier for holes is the channel's valence edge less the insulator's, and that for electrons is the insulator's conduction edge less the channel's. By our own rule, the glass's valence edge passes over one filled level for every 20 anions, which in oxides usually puts it 0.2 to 0.7 eV under the highest, and with nitrogen can put it further. Its conduction edge passes over up to as many empty levels that are spread over fewer than ten atoms.", "run_times": ["r²SCAN and HSE06 on the channel's crystal in our DFT code (8 atoms): 120 s on 16 vCPUs (Intel Xeon).", "melt, quench and vibrations of the glass with PET-MAD, 6 runs (97 atoms): 786 to 857 s each on 4 vCPUs (Intel Xeon).", "r²SCAN relaxation of the glass in our DFT code, 6 runs (97 atoms): 129 to 767 s each on 16 vCPUs (AMD EPYC, Intel Xeon).", "levels of the glass in our DFT code, once with HSE06 and twice with dielectric-dependent PBE0, 6 runs (97 atoms): 252 to 488 s each on 16 vCPUs (AMD EPYC, Intel Xeon).", "melt and quench of the insulator on the channel with PET-MAD, 10 runs (206 atoms): 601 to 1,225 s each on 16 vCPUs (AMD EPYC, Intel Xeon).", "r²SCAN relaxation of the stack in our DFT code, 10 runs (206 atoms): 216 to 392 s each on 16 vCPUs (AMD EPYC, Intel Xeon)."]}